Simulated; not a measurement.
{"series": "β-hydride elimination, as the reaction changes (crystal: Si; face: (001)-2×1; cover of the other sites: none; site: the two atoms of one dimer; other atom's group: H)", "what_changes": "the reaction", "about": "These values are gathered from the members' own records, and the series may have further members that aren't given here. A pair of members is compared in the methods that have both. The methods disagree on it if two put it in opposite orders, each by more than any stated margin, and it's otherwise too close to tell if one is within that margin. Signs are counted likewise. A percentage is null where the mean size is within the margin. Agreement between methods doesn't show that they're right.", "quantities": [{"quantity": "the barrier from the lowest earlier minimum on the surface to the saddle, in eV", "methods_and_checks": ["Plane-wave PAW DFT on slabs in the DFT code, with no zero-point terms. A learned potential proposed the structures, r²SCAN+rVV10 converged them, and any other method is a single point on those. Too few measurements were found to check this sort of step. Against 2 barriers to ethylene's leaving from ethyl groups on Si(001), with and without Ge, with zero-point terms added and the lowest of our mechanisms for each, r²SCAN+rVV10 was off by 0.06 eV on average (3% of their mean size), and too high in 1. On the same structures the error was 0.17 eV (9%) in HSE06-D3(BJ), 0.16 eV (8%) in rev-vdW-DF2, 0.59 eV (31%) in RPBE. Both references rest on desorption peaks with an assumed prefactor, and are uncertain by about 15%. RPBE has no dispersion term, so can put a state that dispersion binds, as it does a large adsorbed molecule, far too high. The methods' agreement is therefore also counted without it."], "members": [{"member": "AsHC(CH₃)₃* → AsH* + H* + CH₂C(CH₃)₂(g), at the two atoms of one dimer (Si–AsHC(CH₃)₃ and Si–H)", "note": "Its own record lists a doubt. In one of its states a bare dimer is flat, and the methods disagree on what that costs.", "r²SCAN+rVV10": 1.4, "HSE06-D3(BJ)": 1.6, "rev-vdW-DF2": 1.63, "RPBE": 1.45}, {"member": "B(C₂H₅)₂* → BC₂H₅* + H* + C₂H₄(g), at the two atoms of one dimer (Si–B(C₂H₅)₂ and Si–H)", "note": "Only a part of the step has a saddle."}, {"member": "C(CH₃)₃* → H* + CH₂C(CH₃)₂(g), at the two atoms of one dimer (Si–C(CH₃)₃ and Si–H)", "note": "Its own record lists a doubt.", "r²SCAN+rVV10": 1.91, "HSE06-D3(BJ)": 2.11, "rev-vdW-DF2": 1.8, "RPBE": 1.89}, {"member": "CH(CH₃)₂* → H* + C₃H₆(g), at the two atoms of one dimer (Si–CH(CH₃)₂ and Si–H)", "note": "Its own record lists a doubt.", "r²SCAN+rVV10": 1.77, "HSE06-D3(BJ)": 1.96, "rev-vdW-DF2": 1.67, "RPBE": 1.77}, {"member": "CH₂CH(CH₃)₂* → H* + CH₂C(CH₃)₂(g), at the two atoms of one dimer (Si–CH₂CH(CH₃)₂ and Si–H)", "note": "Its own record lists a doubt.", "r²SCAN+rVV10": 1.25, "HSE06-D3(BJ)": 1.46, "rev-vdW-DF2": 1.23, "RPBE": 1.25}, {"member": "C₂H₅* → H* + C₂H₄(g), at the two atoms of one dimer (Si–C₂H₅ and Si–H)", "note": "Its own record lists a doubt.", "r²SCAN+rVV10": 1.85, "HSE06-D3(BJ)": 2.06, "rev-vdW-DF2": 1.74, "RPBE": 1.77}, {"member": "C₃H₇* → H* + C₃H₆(g), at the two atoms of one dimer (Si–C₃H₇ and Si–H)", "note": "No path was found."}, {"member": "Ga(C₂H₅)₂* → GaC₂H₅* + H* + C₂H₄(g), at the two atoms of one dimer (Si–Ga(C₂H₅)₂ and Si–H)", "note": "Its own record lists a doubt.", "r²SCAN+rVV10": 0.42, "HSE06-D3(BJ)": 0.59, "rev-vdW-DF2": 0.45, "RPBE": 0.41}, {"member": "GeH₂C₄H₉* → GeH₂* + H* + CH₂C(CH₃)₂(g), at the two atoms of one dimer (Si–GeH₂C₄H₉ and Si–H)", "note": "Only a part of the step has a saddle."}, {"member": "PHC(CH₃)₃* → PH* + H* + CH₂C(CH₃)₂(g), at the two atoms of one dimer (Si–PHC(CH₃)₃ and Si–H)", "note": "Its own record lists a doubt.", "r²SCAN+rVV10": 1.75, "HSE06-D3(BJ)": 1.99, "rev-vdW-DF2": 1.66, "RPBE": 1.44}], "agreement": {"margin": 0.03, "all methods but RPBE": {"on_each_member's_sign": {"agree": 7, "disagree": 0}, "on_each_pair's_order": {"agree": 19, "disagree": 0, "too_close_to_tell": 2}}, "all methods": {"on_each_member's_sign": {"agree": 7, "disagree": 0}, "on_each_pair's_order": {"agree": 18, "disagree": 0, "too_close_to_tell": 3}}, "HSE06-D3(BJ) against r²SCAN+rVV10": {"on_each_member's_sign": {"agree": 7, "disagree": 0}, "on_each_pair's_order": {"agree": 20, "disagree": 0, "too_close_to_tell": 1}, "mean_difference": 0.203, "mean_absolute_difference_as_percent_of_the_mean_size": 13.7, "mean_absolute_difference_in_changes_between_members_as_percent_of_their_mean_size": 4.3}, "rev-vdW-DF2 against r²SCAN+rVV10": {"on_each_member's_sign": {"agree": 7, "disagree": 0}, "on_each_pair's_order": {"agree": 19, "disagree": 0, "too_close_to_tell": 2}, "mean_difference": -0.0243, "mean_absolute_difference_as_percent_of_the_mean_size": 6.7, "mean_absolute_difference_in_changes_between_members_as_percent_of_their_mean_size": 22.8}, "RPBE against r²SCAN+rVV10": {"on_each_member's_sign": {"agree": 7, "disagree": 0}, "on_each_pair's_order": {"agree": 18, "disagree": 0, "too_close_to_tell": 3}, "mean_difference": -0.0529, "mean_absolute_difference_as_percent_of_the_mean_size": 4.5, "mean_absolute_difference_in_changes_between_members_as_percent_of_their_mean_size": 20.9}}}, {"quantity": "the largest rise on the whole way from the reactants to the products, any desorption included, in eV", "methods_and_checks": ["Plane-wave PAW DFT on slabs in the DFT code, with no zero-point terms. A learned potential proposed the structures, r²SCAN+rVV10 converged them, and any other method is a single point on those. Too few measurements were found to check this sort of step. Against 2 barriers to ethylene's leaving from ethyl groups on Si(001), with and without Ge, with zero-point terms added and the lowest of our mechanisms for each, r²SCAN+rVV10 was off by 0.06 eV on average (3% of their mean size), and too high in 1. On the same structures the error was 0.17 eV (9%) in HSE06-D3(BJ), 0.16 eV (8%) in rev-vdW-DF2, 0.59 eV (31%) in RPBE. Both references rest on desorption peaks with an assumed prefactor, and are uncertain by about 15%. RPBE has no dispersion term, so can put a state that dispersion binds, as it does a large adsorbed molecule, far too high. The methods' agreement is therefore also counted without it."], "members": [{"member": "AsHC(CH₃)₃* → AsH* + H* + CH₂C(CH₃)₂(g), at the two atoms of one dimer (Si–AsHC(CH₃)₃ and Si–H)", "note": "Its own record lists a doubt. In one of its states a bare dimer is flat, and the methods disagree on what that costs.", "r²SCAN+rVV10": 1.4, "HSE06-D3(BJ)": 1.6, "rev-vdW-DF2": 1.63, "RPBE": 1.45}, {"member": "B(C₂H₅)₂* → BC₂H₅* + H* + C₂H₄(g), at the two atoms of one dimer (Si–B(C₂H₅)₂ and Si–H)", "note": "Its own record lists a doubt. On a finer k-mesh, r²SCAN+rVV10 gives 2.19 eV. Its largest rise ends at a product far above its lowest. The program warned of one of its states in HSE06-D3(BJ).", "r²SCAN+rVV10": 2.27, "HSE06-D3(BJ)": 2.58, "rev-vdW-DF2": 2.25, "RPBE": 1.99}, {"member": "C(CH₃)₃* → H* + CH₂C(CH₃)₂(g), at the two atoms of one dimer (Si–C(CH₃)₃ and Si–H)", "note": "Its own record lists a doubt.", "r²SCAN+rVV10": 1.91, "HSE06-D3(BJ)": 2.11, "rev-vdW-DF2": 1.85, "RPBE": 1.89}, {"member": "CH(CH₃)₂* → H* + C₃H₆(g), at the two atoms of one dimer (Si–CH(CH₃)₂ and Si–H)", "note": "Its own record lists a doubt.", "r²SCAN+rVV10": 1.79, "HSE06-D3(BJ)": 1.97, "rev-vdW-DF2": 1.89, "RPBE": 1.77}, {"member": "CH₂CH(CH₃)₂* → H* + CH₂C(CH₃)₂(g), at the two atoms of one dimer (Si–CH₂CH(CH₃)₂ and Si–H)", "note": "Its own record lists a doubt.", "r²SCAN+rVV10": 1.7, "HSE06-D3(BJ)": 1.91, "rev-vdW-DF2": 1.82, "RPBE": 1.25}, {"member": "C₂H₅* → H* + C₂H₄(g), at the two atoms of one dimer (Si–C₂H₅ and Si–H)", "note": "Its own record lists a doubt.", "r²SCAN+rVV10": 1.88, "HSE06-D3(BJ)": 2.06, "rev-vdW-DF2": 1.96, "RPBE": 1.77}, {"member": "C₃H₇* → H* + C₃H₆(g), at the two atoms of one dimer (Si–C₃H₇ and Si–H)", "note": "No path was found."}, {"member": "Ga(C₂H₅)₂* → GaC₂H₅* + H* + C₂H₄(g), at the two atoms of one dimer (Si–Ga(C₂H₅)₂ and Si–H)", "note": "Its own record lists a doubt.", "r²SCAN+rVV10": 0.42, "HSE06-D3(BJ)": 0.59, "rev-vdW-DF2": 0.45, "RPBE": 0.41}, {"member": "GeH₂C₄H₉* → GeH₂* + H* + CH₂C(CH₃)₂(g), at the two atoms of one dimer (Si–GeH₂C₄H₉ and Si–H)", "note": "Its own record lists a doubt. Its largest rise ends at a product far above its lowest.", "r²SCAN+rVV10": 2.06, "HSE06-D3(BJ)": 2.27, "rev-vdW-DF2": 1.95, "RPBE": 1.31}, {"member": "PHC(CH₃)₃* → PH* + H* + CH₂C(CH₃)₂(g), at the two atoms of one dimer (Si–PHC(CH₃)₃ and Si–H)", "note": "Its own record lists a doubt.", "r²SCAN+rVV10": 1.75, "HSE06-D3(BJ)": 1.99, "rev-vdW-DF2": 1.66, "RPBE": 1.44}], "agreement": {"margin": 0.03, "all methods but RPBE": {"on_each_member's_sign": {"agree": 9, "disagree": 0}, "on_each_pair's_order": {"agree": 29, "disagree": 3, "too_close_to_tell": 4}}, "all methods": {"on_each_member's_sign": {"agree": 9, "disagree": 0}, "on_each_pair's_order": {"agree": 23, "disagree": 9, "too_close_to_tell": 4}}, "HSE06-D3(BJ) against r²SCAN+rVV10": {"on_each_member's_sign": {"agree": 9, "disagree": 0}, "on_each_pair's_order": {"agree": 34, "disagree": 0, "too_close_to_tell": 2}, "mean_difference": 0.211, "mean_absolute_difference_as_percent_of_the_mean_size": 12.5, "mean_absolute_difference_in_changes_between_members_as_percent_of_their_mean_size": 8.2}, "rev-vdW-DF2 against r²SCAN+rVV10": {"on_each_member's_sign": {"agree": 9, "disagree": 0}, "on_each_pair's_order": {"agree": 30, "disagree": 2, "too_close_to_tell": 4}, "mean_difference": 0.0311, "mean_absolute_difference_as_percent_of_the_mean_size": 5.5, "mean_absolute_difference_in_changes_between_members_as_percent_of_their_mean_size": 24.3}, "RPBE against r²SCAN+rVV10": {"on_each_member's_sign": {"agree": 9, "disagree": 0}, "on_each_pair's_order": {"agree": 27, "disagree": 6, "too_close_to_tell": 3}, "mean_difference": -0.211, "mean_absolute_difference_as_percent_of_the_mean_size": 13.2, "mean_absolute_difference_in_changes_between_members_as_percent_of_their_mean_size": 54.0}}}, {"quantity": "the reaction energy, in eV", "methods_and_checks": ["Plane-wave PAW DFT on slabs in the DFT code, with no zero-point terms. A learned potential proposed the structures, r²SCAN+rVV10 converged them, and any other method is a single point on those. Too few measurements were found to check this sort of step. Against 2 barriers to ethylene's leaving from ethyl groups on Si(001), with and without Ge, with zero-point terms added and the lowest of our mechanisms for each, r²SCAN+rVV10 was off by 0.06 eV on average (3% of their mean size), and too high in 1. On the same structures the error was 0.17 eV (9%) in HSE06-D3(BJ), 0.16 eV (8%) in rev-vdW-DF2, 0.59 eV (31%) in RPBE. Both references rest on desorption peaks with an assumed prefactor, and are uncertain by about 15%. RPBE has no dispersion term, so can put a state that dispersion binds, as it does a large adsorbed molecule, far too high. The methods' agreement is therefore also counted without it."], "members": [{"member": "AsHC(CH₃)₃* → AsH* + H* + CH₂C(CH₃)₂(g), at the two atoms of one dimer (Si–AsHC(CH₃)₃ and Si–H)", "note": "Its own record lists a doubt. In one of its states a bare dimer is flat, and the methods disagree on what that costs.", "r²SCAN+rVV10": 0.35, "HSE06-D3(BJ)": 0.51, "rev-vdW-DF2": 0.35, "RPBE": -0.45}, {"member": "B(C₂H₅)₂* → BC₂H₅* + H* + C₂H₄(g), at the two atoms of one dimer (Si–B(C₂H₅)₂ and Si–H)", "note": "Its own record lists a doubt. Its largest rise ends at a product far above its lowest.", "r²SCAN+rVV10": 0.97, "HSE06-D3(BJ)": 1.17, "rev-vdW-DF2": 0.98, "RPBE": 0.82}, {"member": "C(CH₃)₃* → H* + CH₂C(CH₃)₂(g), at the two atoms of one dimer (Si–C(CH₃)₃ and Si–H)", "note": "Its own record lists a doubt.", "r²SCAN+rVV10": 1.57, "HSE06-D3(BJ)": 1.69, "rev-vdW-DF2": 1.48, "RPBE": 0.66}, {"member": "CH(CH₃)₂* → H* + C₃H₆(g), at the two atoms of one dimer (Si–CH(CH₃)₂ and Si–H)", "note": "Its own record lists a doubt.", "r²SCAN+rVV10": 1.64, "HSE06-D3(BJ)": 1.76, "rev-vdW-DF2": 1.53, "RPBE": 0.89}, {"member": "CH₂CH(CH₃)₂* → H* + CH₂C(CH₃)₂(g), at the two atoms of one dimer (Si–CH₂CH(CH₃)₂ and Si–H)", "note": "Its own record lists a doubt.", "r²SCAN+rVV10": 1.55, "HSE06-D3(BJ)": 1.7, "rev-vdW-DF2": 1.45, "RPBE": 0.69}, {"member": "C₂H₅* → H* + C₂H₄(g), at the two atoms of one dimer (Si–C₂H₅ and Si–H)", "note": "Its own record lists a doubt.", "r²SCAN+rVV10": 1.73, "HSE06-D3(BJ)": 1.84, "rev-vdW-DF2": 1.6, "RPBE": 1.14}, {"member": "C₃H₇* → H* + C₃H₆(g), at the two atoms of one dimer (Si–C₃H₇ and Si–H)", "r²SCAN+rVV10": 1.64, "HSE06-D3(BJ)": 1.77, "rev-vdW-DF2": 1.53, "RPBE": 0.95}, {"member": "Ga(C₂H₅)₂* → GaC₂H₅* + H* + C₂H₄(g), at the two atoms of one dimer (Si–Ga(C₂H₅)₂ and Si–H)", "note": "Its own record lists a doubt.", "r²SCAN+rVV10": 0.11, "HSE06-D3(BJ)": 0.2, "rev-vdW-DF2": 0.1, "RPBE": -0.32}, {"member": "GeH₂C₄H₉* → GeH₂* + H* + CH₂C(CH₃)₂(g), at the two atoms of one dimer (Si–GeH₂C₄H₉ and Si–H)", "note": "Its own record lists a doubt. Its largest rise ends at a product far above its lowest.", "r²SCAN+rVV10": 0.36, "HSE06-D3(BJ)": 0.57, "rev-vdW-DF2": 0.38, "RPBE": -0.27}, {"member": "PHC(CH₃)₃* → PH* + H* + CH₂C(CH₃)₂(g), at the two atoms of one dimer (Si–PHC(CH₃)₃ and Si–H)", "note": "Its own record lists a doubt.", "r²SCAN+rVV10": 0.65, "HSE06-D3(BJ)": 0.83, "rev-vdW-DF2": 0.66, "RPBE": -0.15}], "agreement": {"margin": 0.03, "all methods but RPBE": {"on_each_member's_sign": {"agree": 10, "disagree": 0}, "on_each_pair's_order": {"agree": 42, "disagree": 0, "too_close_to_tell": 3}}, "all methods": {"on_each_member's_sign": {"agree": 6, "disagree": 4}, "on_each_pair's_order": {"agree": 39, "disagree": 3, "too_close_to_tell": 3}}, "HSE06-D3(BJ) against r²SCAN+rVV10": {"on_each_member's_sign": {"agree": 10, "disagree": 0}, "on_each_pair's_order": {"agree": 42, "disagree": 0, "too_close_to_tell": 3}, "mean_difference": 0.147, "mean_absolute_difference_as_percent_of_the_mean_size": 13.9, "mean_absolute_difference_in_changes_between_members_as_percent_of_their_mean_size": 6.4}, "rev-vdW-DF2 against r²SCAN+rVV10": {"on_each_member's_sign": {"agree": 10, "disagree": 0}, "on_each_pair's_order": {"agree": 42, "disagree": 0, "too_close_to_tell": 3}, "mean_difference": -0.051, "mean_absolute_difference_as_percent_of_the_mean_size": 5.6, "mean_absolute_difference_in_changes_between_members_as_percent_of_their_mean_size": 9.5}, "RPBE against r²SCAN+rVV10": {"on_each_member's_sign": {"agree": 6, "disagree": 4}, "on_each_pair's_order": {"agree": 39, "disagree": 3, "too_close_to_tell": 3}, "mean_difference": -0.661, "mean_absolute_difference_as_percent_of_the_mean_size": 62.5, "mean_absolute_difference_in_changes_between_members_as_percent_of_their_mean_size": 34.4}}}]}